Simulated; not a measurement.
{"formula": "Cu2Zn3Al", "space_group": "Fddd", "property": "orbital make-up of the electronic states", "method": {"name": "r²SCAN, with Löwdin's projections of the states", "program": "our DFT code", "known_error": "In our tests on 61 crystals, our DFT code and VASP agreed within 0.05 eV on a centre and 1 point on a share nine times in ten, but another choice of orbitals often changes a share by 10 to 60% of itself, and typically moves a centre by 0.1 eV, or by 0.3 for an early metal's d and 0.7 for a metal's p."}, "notes": ["Our DFT code projects the states on free atoms' orbitals, made orthogonal by Löwdin's method, and our own script averages over energy, so counts and shares are approximate.", "A shell's centre is the mean energy of the middle 80% of its filled states, over all its element's atoms, and its marks are the means around their 10% and 90% points. Its count includes its share of the bonds, so a formally empty shell has one too.", "In our tests against measurement (in arXiv:1505.05245 and arXiv:2007.11150), r²SCAN put the d states of Zn and Cd 1.6 to 3.2 eV too high.", "Energies are from the Fermi level, and states are counted down to −12 eV, or −17 for Zn 3d and Al 3p. A shell may have gaps between its marks, so its centre is a mean and needn't be a level. Weight in a distant band can pull a mark far out, and the centre too.", "Densities of states are of both spins, and are converged to about 5%, except beside narrow peaks and in dips. Those at the Fermi level are averaged over about 0.1 eV, so beside a steep edge they take in its tail."], "caution": "Some of these results are doubtful; see the notes after them.", "values": {"filled_shells": {"Cu 3d": {"electrons_per_atom": 9.8, "centre_eV": -3.88, "lower_mark_eV": -4.9, "upper_mark_eV": -3.0}, "Zn 3d": {"electrons_per_atom": 10.0, "centre_eV": -8.24, "lower_mark_eV": -8.8, "upper_mark_eV": -7.6}, "Al 3p": {"electrons_per_atom": 3.3, "centre_eV": -4.41, "lower_mark_eV": -8.7, "upper_mark_eV": -1.0}}, "states_at_the_fermi_level_per_eV_per_atom": 0.29, "mean_states_per_eV_per_atom_in_ranges_from_the_fermi_level": {"−1.5 to 0 eV": 0.24, "−0.3 to 0 eV": 0.25, "0 to 0.3 eV": 0.31, "0 to 1.5 eV": 0.29}, "shares_at_the_fermi_level_percent": {"Al 3p": 18, "Cu 3d": 11, "Zn 3d": 2, "the rest": 69}, "states_at_the_fermi_level_per_eV_per_atom_of_its_element": {"Cu 3d": 0.094, "Zn 3d": 0.011, "Al 3p": 0.32}}, "structure": {"origin_choice": 2, "cell": {"a": 5.334, "b": 7.492, "c": 15.702}, "sites": [["Cu", "16g", 0.125, 0.125, 0.4586], ["Zn", "8a", 0.125, 0.125, 0.125], ["Zn", "16g", 0.125, 0.125, 0.2913], ["Al", "8b", 0.125, 0.125, 0.625]], "relaxed_in": "r²SCAN", "starting_structure": "a calculated one from the Alexandria database"}, "ground_state": {"method": "r²SCAN", "program": "our DFT code", "energy_above_hull_meV_per_atom": 73, "magnetic_order": "none"}, "notes_on_the_results": {"notes": ["Within 1.5 eV of the Fermi level the density of states, per eV and atom and averaged over about 0.1 eV, is highest (0.33) at +0.30 eV. Within 1.5 eV of the Fermi level it is lowest (0.19) at −0.70 eV.", "The rest of the states lies in shells that aren't named, such as most elements' outer s, or in no orbital, as between the atoms. At the Fermi level it is so large that the named shells are a poor description. Most metals' empty p shells aren't projected on, so their neighbours' counts and shares take in part of that weight."]}, "run_times": {"this_property": ["Our DFT code, r²SCAN single point with density of states (12 atoms, 9×9×9 k-mesh, 16×16×16 k-mesh for the density of states): 50 s on 16 vCPUs (AMD EPYC)."]}}